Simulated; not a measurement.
{"formula": "Au2ZnSb", "space_group": "C2/m", "property": "relaxed structure and formation energy", "method": {"name": "r²SCAN", "program": "dft", "known_error": "On compounds other than oxides and halides in our tests, it missed measured formation enthalpies by 0.06 eV per atom and volumes by 1.6% on average. Its competing phases and elements may have used any of our builds. Put on one zero, their energies agreed within 0.13 meV per atom in nine of ten, but about one magnetic run in fifty ended in another state."}, "notes": ["A learned potential took the relaxation's first steps, and DFT finished it. No distortion of lower symmetry was looked for, except any that an order of spins or orbitals brings, so the crystal may be unstable against one.", "The values with spin–orbit coupling rest on a further run, with no atom moved. All the others leave it out.", "The hull is built from a list of measured and predicted phases of these elements, in the same method. Most of those were relaxed by a learned potential and then loosely by DFT, which in a few left the potential's cell as it was.", "In our tests the cohesive energies of 22 transition metals missed by 0.4 eV per atom on average, and a compound carries its elements' errors in proportion.", "The states at the Fermi level are averaged over about 0.1 eV.", "The formation energy is relative to fcc Au, hcp Zn and rhombohedral Sb.", "Our list of phases has no other structure of this formula, so none was compared."], "structure": {"cell": {"a": 8.011, "b": 3.326, "c": 6.067, "beta": 102.37}, "sites": [["Au", "4i", 0.2611, 0, 0.7935], ["Zn", "2a", 0, 0, 0], ["Sb", "2d", 0, 0.5, 0.5]], "relaxed_in": "r²SCAN", "before_relaxation": {"source": "a calculated one from the Alexandria database", "space_group": "C2/m", "cell": {"a": 8.284, "b": 3.336, "c": 5.99, "beta": 102.54}, "sites": [["Au", "4i", 0.2604, 0, 0.7907], ["Zn", "2a", 0, 0, 0], ["Sb", "2d", 0, 0.5, 0.5]]}}, "values": {"formation_energy_eV_per_atom": -0.038, "energy_above_hull_meV_per_atom": 109, "cohesive_energy_eV_per_atom": 2.75, "band_gap_eV": 0.0, "states_at_fermi_level_per_eV_per_atom": 0.35, "unenhanced_sommerfeld_coefficient_mJ_per_K2_per_mol_of_atoms": 0.82, "density_g_per_cm3": 12.22, "volume_Å3_per_atom": 19.74, "magnetic_order": "none", "formation_energy_with_spin_orbit_eV_per_atom": -0.037, "band_gap_with_spin_orbit_eV": 0.0, "states_at_fermi_level_with_spin_orbit_per_eV_per_atom": 0.35, "dimensions_of_bonding": 3, "is_polar": false, "nearest_neighbours_Å": {"Au–Zn": 2.64, "Au–Sb": 2.88}, "neighbours": {"Au": "3 Zn (2 at 2.64 and 1 at 2.66 Å), 3 Sb (1 at 2.88 and 2 at 2.95 Å) and 4 Au (2 at 3.04 and 2 at 3.33 Å)", "Zn": "6 Au (4 at 2.64 and 2 at 2.66 Å)", "Sb": "6 Au (2 at 2.88 and 4 at 2.95 Å) and 2 Sb at 3.33 Å"}, "shortest_distances_of_other_pairs_Å": {"Zn–Zn": 3.33, "Zn–Sb": 3.46}, "lowest_mixture_of_other_formulas": [{"formula": "Au5Zn3", "space_group": "Ibam", "share_of_atoms": 0.5, "formation_energy_eV_per_atom": -0.192, "structure_is_from": "the Materials Project"}, {"formula": "AuSb2", "space_group": "Pa-3", "share_of_atoms": 0.375, "formation_energy_eV_per_atom": -0.059, "structure_is_from": "the Materials Project"}, {"formula": "AuZn", "space_group": "P2_13", "share_of_atoms": 0.125, "formation_energy_eV_per_atom": -0.232, "structure_is_by_analogy": true}], "energy_above_that_mixture_meV_per_atom": 109}, "notes_on_the_results": {"notes": ["The AuZn in the mixture lies 10 meV per atom below a measured form, which is in space group Pm-3m (COD 1510322).", "No lower state came from starting with parallel or opposed spins."]}, "run_times": {"relaxation_and_ground_state": ["The learned potential PET-MAD, first guess at the structure, which DFT may not use (4 atoms): 14 s on 4 vCPUs (AMD EPYC).", "r²SCAN single point, 9 runs: from 7 s (4 atoms, 120 k-points, spin-polarised) to 21 s (8 atoms, 225 k-points, spin-polarised, light settings) on 4 vCPUs (AMD EPYC), summing to 97 s.", "r²SCAN single point, 3 runs (8 atoms, spin-polarised, light settings): from 10 s to 13 s (both of those: 240 k-points) on 16 vCPUs (AMD EPYC), summing to 33 s.", "r²SCAN relaxation (4 atoms, 480 k-points, 5 steps): 19 s on 4 vCPUs (AMD EPYC).", "r²SCAN relaxation (4 atoms, 2,904 k-points, 8 steps): 38 s on 16 vCPUs (AMD EPYC).", "r²SCAN single point with band energies (4 atoms, 576 k-points, bands at 787 k-points): 8 s on 16 vCPUs (AMD EPYC).", "r²SCAN single point with density of states (4 atoms, 1,920 k-points): 15 s on 16 vCPUs (AMD EPYC).", "r²SCAN+SOC single point with density of states (4 atoms, 1,920 k-points): 39 s on 16 vCPUs (AMD EPYC).", "Together these used 44 vCPU-minutes."]}}